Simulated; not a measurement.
{"formula": "SrAg2P4O12", "space_group": "P4/nbm", "property": "core-level shift in X-ray photoemission", "of": {"line": "Ag 3d", "reference": "silver, in space group 225"}, "method": {"name": "r²SCAN without spin–orbit coupling, with a core electron taken out of one atom in a supercell of 76 atoms, and the valence electrons relaxed (ΔSCF). Our own script subtracts the reference crystal's result", "program": "VASP 6.6.1, with our DFT code and pydefect 0.10.1 for a charged supercell's images", "known_error": "In our tests on 16 lines of oxides with a gap, 11 shifts were 0.4 to 1.5 eV above the measured ones, by 1.1 on average, and the others, which were Ti's and those of the narrow-gap Bi₂O₂Se, were up to 0.8 below them."}, "notes": ["The hole leaves the supercell charged. The screening part includes a correction of +0.73 eV for its periodic images, with the electrons' permittivity of 2.8 that our DFT code gives in r²SCAN.", "Counted from the valence band's top, as the known error's measurements of such crystals are too, a shift tells as much of that top as of the atom's charge. Counted from the Fermi level, as most spectra are, the line would lie higher by up to that top's real distance from the conduction band. The top is r²SCAN's, whose error differs between kinds of state, so a small shift between two crystals with unlike tops may be the functional's.", "A positive shift is a higher binding energy than the reference's. The initial-state part is from the level's depth in the ground state, and the screening part is positive where the hole is screened less well than in the reference. Satellites, vibrations and surfaces are left out.", "The level's depth is from the crystal's own cell, and the screening part from two runs of the supercell with the same settings, with the hole and without. There the hole's atom is a species of its own, and the others may have softer PAW files.", "The reference was calculated at its measured structure.", "The remaining notes are on the crystal's structure and ground state.", "r²SCAN puts Cu's and Ag's filled d levels too high, so such a compound's gap is typically 0.8 to 1.5 eV too narrow, and can close."], "values": {"binding_energy_from_the_valence_band_top_eV": 367.1, "binding_energy_shift_eV": -1.2, "initial_state_part_eV": -3.54, "screening_part_eV": 2.34, "counted_from": "the valence band's top", "reference_counted_from": "the Fermi level"}, "structure": {"origin_choice": 2, "cell": {"a": 9.918, "c": 5.122}, "sites": [["Ag", "4e", 0, 0, 0], ["Sr", "2a", 0.25, 0.25, 0], ["P", "8l", 0.5374, 0.25, 0.5], ["O", "8m", 0.1397, 0.8603, 0.3799], ["O", "16n", 0.0378, 0.1929, 0.2744]], "relaxed_in": "r²SCAN", "starting_structure": "a guess, made by putting other elements into another crystal's structure, and relaxing or resizing it with learned potentials"}, "ground_state": {"method": "r²SCAN", "program": "our DFT code", "energy_above_hull_meV_per_atom": 0, "magnetic_order": "none"}, "run_times": {"this_property": ["Our DFT code, r²SCAN DFPT permittivity and Born charges with their ground state (38 atoms, 24 k-points, further k-points of its own for the field's response): 27 s on 16 vCPUs (AMD EPYC).", "pydefect, image-charge correction: 1 s on 4 vCPUs (Intel Xeon).", "Its runs, timed or not, include those on its reference."]}}